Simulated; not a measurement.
{"formula": "MgWPt6", "space_group": "P4/mmm", "property": "a calculation that gave no result", "of": {"calculation": "magnetocrystalline anisotropy", "settings": {"functional": "r2SCAN", "self-consistent": false}}, "method": {"name": "magnetocrystalline anisotropy, for the crystal as relaxed in r²SCAN", "program": "dft"}, "caution": "The crystal's structure or ground state is in some doubt; see the notes after the results.", "structure": {"cell": {"a": 3.942, "c": 7.853}, "sites": [["Mg", "1a", 0, 0, 0], ["W", "1b", 0, 0, 0.5], ["Pt", "1c", 0.5, 0.5, 0], ["Pt", "1d", 0.5, 0.5, 0.5], ["Pt", "4i", 0, 0.5, 0.2582]], "relaxed_in": "r²SCAN", "starting_structure": "a calculated one from the Open Quantum Materials Database"}, "ground_state": {"method": "r²SCAN", "program": "dft", "energy_above_hull_meV_per_atom": 0, "magnetic_order": "antiferromagnetic", "kind_of_order_is_decided_in_this_method": false}, "notes_on_the_results": {"notes": ["The anisotropy is not settled, since its moments vanish in this functional.", "The remaining notes are on the crystal's structure and ground state.", "The magnetic order is undecided, since the lowest states are too close to rank with confidence. DFT often gives a metal weak moments that the real one lacks, so this one's may not be real.", "The moments vanish in a run with spin–orbit coupling, so the magnetic order that is given may exist only without it."]}, "run_times": {"this_calculation": ["r²SCAN single point with force-theorem magnetic anisotropy, stopped by an error, 3 runs (16 atoms, 200 k-points, spin-polarised): 78 s to 2.6 min each on 16 vCPUs (AMD EPYC), summing to 5.3 min."]}}